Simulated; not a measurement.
{"formula": "BiNi2InO6", "space_group": "R3", "property": "lattice thermal conductivity", "of": {"temperature_K": 600}, "method": {"name": "the phonons' Boltzmann equation with three-phonon, four-phonon and isotope scattering but none by spins, and wave-like tunnelling between branches, on forces from r²SCAN+U", "program": "The DFT code, phono3py 4.13 and FourPhonon 1.3, with our own scripts for the force constants", "known_error": "In our test of r²SCAN near 300 K on 44 crystals that are bonded in three dimensions, it lay typically 13% above single crystals' measured values and 50% above polycrystals', and one in ten was off by a factor of 2. None of those was a metal or a magnet, or held hydrogen."}, "notes": ["The crystal is taken as perfectly ordered, and any mixing of its elements on one kind of site, as in a solid solution, would usually lower the conductivity, and greatly if their masses differ widely.", "The conductivity is a mean over directions, for the perfect lattice as it is at 0 K, whether or not that survives to this temperature.", "The force constants were fitted to the forces in 142 randomly displaced supercells, with Born charges found by perturbation theory with PBEsol+U, on the crystal as relaxed in that, with a U of 6.2 eV on Ni.", "The forces are those of the ferrimagnetic state that was calculated, at 0 K. Heat that the spins carry is left out, and so is their scattering of phonons. That scattering would lower the lattice's part, above all where the spins are disordered. In our test at 300 K, MnF₂, MnO and MnTe, and NiO and Fe₂O₃ with a U, came out at 0.7 to 1.4 times their measured conductivities, but Cr₂O₃ at 3.4 times.", "The strongest bonds set the cubic forces' share, which says little of a loosely held atom.", "The carriers' medians are weighted by the heat that each mode carries, and that of the free path needn't be the product of the other two. These medians follow whichever modes still carry the heat, so more scattering can raise them.", "Branches are counted from the lowest at each wavevector.", "The phonons' mesh has 1,089 wavevectors, and a listed mode's share of the heat is that of all its equivalent wavevectors together. The modes nearest Γ also stand for the longer waves that the mesh misses, so their shares, and those of the lowest frequencies, depend on the mesh.", "Tunnelling between branches is in the conductivity, and is left out of the shares of the heat and of the medians.", "An element's sites are numbered in the order in which the structure lists them.", "The heat capacity and the diffusivity too are the vibrations' alone.", "Wavevectors q are in the reciprocal axes of the conventional cell.", "The vibrations are calculated without spin–orbit coupling, which can shift them with such heavy atoms.", "The remaining notes are on the crystal's structure and ground state.", "In our tests on oxides of divalent Mn or Ni, the gap in r²SCAN with a U was mostly too narrow, by up to 1.8 eV.", "r²SCAN+U can choose the wrong magnetic order, or give one to a crystal that really has none."], "values": {"conductivity_W_per_m_K": 5.2, "conductivity_by_axis_W_per_m_K": {"a": 5.2, "b": 5.2, "c": 5.3}, "isotopically_pure_conductivity_W_per_m_K": 5.2, "conductivity_in_100_nm_grains_W_per_m_K": 3.4, "frequency_below_which_heat_is_carried_in_100_nm_grains_cm-1": {"50%": 73, "90%": 154}, "percent_of_heat_by_the_lowest_three_branches_in_100_nm_grains": 85, "lattice_thermal_diffusivity_mm2_per_s": 1.6, "isochoric_heat_capacity_MJ_per_m3_K": 3.36, "heat_carriers": {"median_free_path_nm": 47, "median_speed_km_per_s": 2.9, "median_lifetime_ps": 13, "percent_of_heat_capacity_that_carries_half_the_heat": 0.46}, "frequency_below_which_heat_is_carried_cm-1": {"50%": 57, "90%": 114}, "percent_of_heat_by_frequency_cm-1": {"0 to 25": 8, "25 to 50": 33, "50 to 75": 26, "75 to 100": 20, "100 to 125": 4, "125 to 150": 2, "150 to 175": 1, "175 to 200": 1, "200 to 225": 1, "over 225": 4}, "percent_of_heat_by_branch": {"1": 36, "2": 22, "3": 32, "4": 1, "5": 1, "6": 2, "7 to 30": 6}, "modes_that_carry_the_most_heat": [{"branch": 3, "at": "q = (1/11, 0, 0)", "equivalent_wavevectors": 6, "frequency_cm-1": 40, "speed_km_per_s": 5.9, "lifetime_ps": 37, "percent_of_heat": 8.4}, {"branch": 1, "at": "q = (1/11, 0, 0)", "equivalent_wavevectors": 6, "frequency_cm-1": 20, "speed_km_per_s": 3.1, "lifetime_ps": 84, "percent_of_heat": 5.2}, {"branch": 3, "at": "q = (0, 0, 1/3)", "equivalent_wavevectors": 2, "frequency_cm-1": 42, "speed_km_per_s": 5.2, "lifetime_ps": 56, "percent_of_heat": 4.5}, {"branch": 1, "at": "q = (0, 1/11, 1/3)", "equivalent_wavevectors": 6, "frequency_cm-1": 30, "speed_km_per_s": 2.9, "lifetime_ps": 59, "percent_of_heat": 3.4}, {"branch": 3, "at": "q = (1/11, 0, 1/3)", "equivalent_wavevectors": 6, "frequency_cm-1": 57, "speed_km_per_s": 5.4, "lifetime_ps": 16, "percent_of_heat": 3.0}, {"branch": 1, "at": "q = (1/11, 0, 1/3)", "equivalent_wavevectors": 6, "frequency_cm-1": 30, "speed_km_per_s": 2.9, "lifetime_ps": 47, "percent_of_heat": 2.7}, {"branch": 2, "at": "q = (1/11, 0, 0)", "equivalent_wavevectors": 6, "frequency_cm-1": 21, "speed_km_per_s": 3.2, "lifetime_ps": 37, "percent_of_heat": 2.4}, {"branch": 3, "at": "q = (1/11, 1/11, 0)", "equivalent_wavevectors": 6, "frequency_cm-1": 68, "speed_km_per_s": 5.6, "lifetime_ps": 14, "percent_of_heat": 2.3}], "heat_capacity_weighted_anharmonic_linewidth_percent_of_frequency": 3.3, "cubic_forces_at_classical_thermal_displacements_percent_of_harmonic": 22, "four_phonon_percent_of_heat_carrying_phonons_scattering": 6, "tunnelling_percent_of_conductivity": 7}, "structure": {"cell": {"a": 5.318, "c": 14.183}, "sites": [["Bi", "3a", 0, 0, 0], ["Ni", "3a", 0, 0, 0.2054], ["Ni", "3a", 0, 0, 0.7039], ["In", "3a", 0, 0, 0.494], ["O", "9b", 0.0382, 0.3579, 0.2731], ["O", "9b", 0.0477, 0.688, 0.7716]], "relaxed_in": "r²SCAN+U (U = 2.4 eV on Ni)", "starting_structure": "a calculated one from the Alexandria database"}, "ground_state": {"method": "r²SCAN+U", "program": "dft", "energy_above_hull_meV_per_atom": 0, "magnetic_order": "ferrimagnetic"}, "notes_on_the_results": {"notes": ["The conductivity would be 6% higher without four-phonon scattering, and unchanged in the relaxation-time approximation.", "Our own correction for the longest sound waves, which phono3py's mesh samples poorly, gives 14% of the conductivity.", "The grains' walls are taken to scatter every phonon. The conductivity in grains includes 0.35 W/(m K) of tunnelling, which was calculated again with the walls' scattering added to the modes' widths.", "Tunnelling isn't calculated again for the mean values without four-phonon scattering and with one isotope of each element, but is held at 0.35 W/(m K).", "By the fitted force constants, the lowest optical mode at Γ is 143 cm⁻¹, moving the atoms mostly along c, with 42% of its kinetic energy on In, 30% on Bi and 25% on Ni (16% on Ni2); and the lowest mode of the waves that double the cell, at q = (0, 1/2, 1), is 87 cm⁻¹, with 52% of its kinetic energy on Bi, 27% on In, 11% on Ni and 10% on O. A mode can be low because its atoms are heavy, so these shares needn't show which atom is held most loosely.", "A separate calculation of its harmonic spectrum, by frozen waves, found no imaginary mode at its own wavevectors.", "The remaining notes are on the crystal's structure and ground state.", "Its opposed Ni moments are equal, as in an antiferromagnet, and it counts as ferrimagnetic only because no symmetry relates their sites."]}, "run_times": {"this_property": ["Drawing of randomly displaced supercells: 2 s on 4 vCPUs (AMD EPYC).", "r²SCAN+U single point, 146 runs (spin-polarised): from 10 s (40 atoms, 9 k-points) to 35 s (50 atoms, 20 k-points) on 16 vCPUs, summing to 44 min.", "PBEsol+U single point, 3 runs (10 atoms, spin-polarised): from 10 s (98 k-points) to 29 s (400 k-points) on 4 vCPUs (AMD EPYC), summing to 61 s.", "PBEsol+U relaxation (10 atoms, 196 k-points, spin-polarised, 4 steps): 11 s on 16 vCPUs (AMD EPYC).", "PBEsol+U single point with band energies (10 atoms, 7×7×7 k-mesh, bands at 173 k-points, spin-polarised): 18 s on 16 vCPUs (AMD EPYC).", "PBEsol+U single point with band energies (10 atoms, 7×7×7 k-mesh, bands at 25 k-points, spin-polarised): 22 s on 4 vCPUs (AMD EPYC).", "PBEsol+U DFPT permittivity and Born charges with their ground state (10 atoms, 7×7×7 k-mesh, further k-points of its own for the field's response, spin-polarised): 67 s on 16 vCPUs (AMD EPYC).", "phono3py and FourPhonon, phonon Boltzmann transport with three-phonon scattering and randomly sampled four-phonon processes, after a fit of force constants to given forces (10 atoms, 1,089 three-phonon q-points): 6.0 min on 16 vCPUs (AMD EPYC).", "Together these used 14 vCPU-hours."]}}